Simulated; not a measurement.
{"formula": "LaInGeS4", "space_group": "P2_1", "property": "point defect", "of": {"defect": "F on S's site", "site": ["S", "2a", 0.0147, 0.2599, 0.7778]}, "method": {"name": "HSE06 supercell at one k-point, with the atoms held where r²SCAN+rVV10 left them after a search in PBEsol, and corrected for its size", "program": "VASP 6.6.1, with our DFT code for the band gap and the permittivities, and pydefect 0.10.1 for the correction"}, "notes": ["Charges from +1 to −1 were calculated, in a supercell of 56 atoms whose images lie 11.3 Å apart. There, at one mean-value k-point, away from Γ, VASP relaxed twelve defect structures with PBEsol, and then, with r²SCAN+rVV10, the best at each charge that the defect held. A relaxation stops, often at its first step in the second functional, once it is predicted to gain under 4 meV more in the first or 8 meV in the second, and that gain is counted. One that runs out of steps may have up to 50 meV left. The size correction (after Kumagai and Oba) uses a static permittivity of 15.1 to 19.4 by axis. Of three sites it is on the one that is lowest at a charge of +1, by 0.05 and 0.12 eV in PBEsol. Its other charges were started only there, and on another site its levels may differ. Of the four sites that S has, only three were calculated.", "Only the nearest neighbours are listed, so longer bonds may be left out.", "The remaining notes are on the crystal's structure and ground state.", "The gap in r²SCAN+rVV10 is typically 20 to 30% too narrow, by our tests."], "caution": "Some of these results are doubtful; see the notes after them.", "values": {"host_band_gap_eV": 2.17, "stable_charges": [1, -1], "transition_levels": [{"charges": "+1/-1", "above_valence_band_eV": 0.97, "below_conduction_band_eV": 1.2}]}, "structure": {"cell": {"a": 6.658, "b": 6.712, "c": 8.517, "beta": 107.42}, "sites": [["La", "2a", 0.2355, 0, 0.0554], ["In", "2a", 0.2801, 0.0933, 0.5676], ["Ge", "2a", 0.2111, 0.5316, 0.8064], ["S", "2a", 0.0244, 0.2744, 0.2364], ["S", "2a", 0.0147, 0.2599, 0.7778], ["S", "2a", 0.4046, 0.5675, 0.0688], ["S", "2a", 0.4103, 0.5181, 0.6423]], "relaxed_in": "r²SCAN+rVV10", "starting_structure": "a calculated one from the Open Quantum Materials Database"}, "ground_state": {"method": "r²SCAN+rVV10", "program": "our DFT code", "energy_above_hull_meV_per_atom": 126, "magnetic_order": "none"}, "notes_on_the_results": {"notes": ["VASP then ran HSE06 on four of the defect's structures and on the perfect cell, with the atoms held. Those are the states that were stable in r²SCAN or might become so, and the hybrid hasn't tested any other charge. The valence-band top is the perfect cell's highest level, moved by r²SCAN's step from its k-point to the true top, and the gap of 2.2 eV is HSE06's by our DFT code.", "As the Fermi level rises through the gap, the defect's charge goes from +1 to −1. (+1/−1) lies 0.97 eV above the valence-band top and 1.20 eV below the conduction-band bottom. It takes more than one electron at once (negative U), and there the charge 0 lies 0.29 eV higher.", "Counting from the valence-band top, the study from r²SCAN+rVV10's energies, in the same gap, has (+1/−1) at 0.83 eV.", "At a charge of +1, it has 1 Ge at 1.99 Å and 2 La at 2.60 to 2.66 Å, where S had 1 Ge at 2.21 Å and 2 La at 2.96 Å, and lies 0.8 Å off the site. At a charge of −1, it has 2 La at 2.30 to 2.33 Å and 1 Ge at 2.66 Å, where S had 1 Ge at 2.21 Å and 2 La at 2.96 Å, and lies 1.1 Å off the site.", "Much of the conduction-band bottom lies on La, whose 4f levels r²SCAN+rVV10 misplaces, so the defect's levels are less sure than usual.", "The remaining notes are on the crystal's structure and ground state.", "The crystal's relaxation moved far from the starting structure."], "on_the_method": {"known_error": "Twenty donors' levels were 0.13 eV from measured ones on average, but the eight deeper than 0.1 eV were 0.3 off and the worst 1.2."}}, "run_times": {"this_property": ["Our DFT code, r²SCAN single point (14 atoms, 24 k-points): 12 s on 4 vCPUs (AMD EPYC).", "Our DFT code, r²SCAN single point (14 atoms, 120 k-points): 12 s on 16 vCPUs (AMD EPYC).", "Our DFT code, r²SCAN single point with band energies, 2 runs (14 atoms, 24 k-points): 17 s (bands at 74 k-points) and 19 s (bands at 85 k-points) on 16 vCPUs (AMD EPYC).", "Our DFT code, r²SCAN single point with band energies (14 atoms, 60 k-points, bands at 4 k-points): 20 s on 4 vCPUs (AMD EPYC).", "Our DFT code, HSE06 single point with band energies (14 atoms, 24 k-points, bands at 4 k-points): 2.7 min on 16 vCPUs (AMD EPYC).", "Our DFT code, r²SCAN DFPT Γ-point phonons, permittivity and Born charges with their ground state (14 atoms, 48 k-points, further k-points of its own for the field's response): 83 s on 16 vCPUs (AMD EPYC).", "pydefect, finite-size charge corrections, 16 runs: 2 to 4 s each on 4 vCPUs, summing to 40 s.", "Its runs, timed or not, include those on the perfect crystal, and the semilocal search for the defect's structures."]}}